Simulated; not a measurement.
{"material": "amorphous Si₀.₈Zr₀.₂O₂ on monolayer WS₂", "family": "amorphous insulators on monolayer channels", "design": {"channel": "WS2", "host": "Si", "guest": "Zr", "share": 0.2, "nitrogen": 0}, "what": "one cell of amorphous Si₀.₈Zr₀.₂O₂", "formula": "Zr7O70Si28", "method": "Quenched from the melt with the learned potential PET-MAD, which also gave the vibrations, and relaxed with its cell in r²SCAN (our DFT code). The gap with vibrations is from one snapshot, so its difference from the gap at rest is noisy. A gap is at Γ. It passes over one filled level for every 20 anions, and up to as many empty ones that are spread over fewer than ten atoms. The optical permittivity is from r²SCAN in VASP.", "check_against_measurements": {"summary": "This method failed its check, against 20 barriers for holes by photoemission on MoS₂ and WS₂ of one or more layers. A change of insulator was 1.31 eV off (root mean square), where 0.5 was allowed and predicting no change gives 1.28. The values were 1.0 eV off, and the worst, one each of TiO₂ and ZnO, 2.5 eV. Three changes of channel on silica were 0.95 eV off, against 0.57. Six conduction edges by internal photoemission were from 0.4 eV too low to 1.4 eV too high. These figures are from before hydrogen was tethered to the anions in the melt. The channel's gap, which the barrier for electrons subtracts, is unchecked, as are the density, the permittivity and the bonds.", "properties": {}}, "caveats": ["By our own rule, a cell is partly crystallised if its cations' strongest Bragg peak is over half a perfect crystal's. Glassy ones have 0.15 to 0.4 of it, and some lie between.", "The hybrid's gaps of these glasses can miss those of real films by about 2 eV either way. Silica's is 9.9 eV against a measured 8.9 (Afanas'ev and Stesmans, 2000)."], "quench_ps": 13.8, "partly_crystallised": false, "density_g_cm3": 2.665, "optical_permittivity_zz": 2.448, "gap_ev": {"r2scan": 5.248, "hse06": 6.391, "dielectric_dependent_pbe0": 8.959, "dielectric_dependent_pbe0_with_vibrations": 9.114}, "cations": {"Si": {"anions_around": 4.0, "median_bond_angstrom": 1.619}, "Zr": {"anions_around": 5.0, "median_bond_angstrom": 2.015}}, "largest_force_left_ev_angstrom": 0.02, "structure_from_learned_potential": {"lattice_angstrom": [[11.638, 0.0, 0.0], [0.0, 11.638, 0.0], [0.0, 0.0, 11.638]], "sites_fractional": [["O", 0.008, 0.4287, 0.5279], ["Si", 0.3045, 0.5891, 0.4054], ["Si", 0.1226, 0.9158, 0.9383], ["O", 0.5963, 0.0899, 0.2907], ["Si", 0.2885, 0.0784, 0.8307], ["Si", 0.0034, 0.6101, 0.218], ["O", 0.9303, 0.914, 0.2399], ["O", 0.969, 0.8287, 0.6328], ["O", 0.8919, 0.691, 0.2361], ["O", 0.7013, 0.1775, 0.4637], ["O", 0.5695, 0.4095, 0.2637], ["O", 0.6124, 0.5064, 0.5598], ["O", 0.8589, 0.1804, 0.2861], ["Zr", 0.8179, 0.1649, 0.7627], ["O", 0.1085, 0.323, 0.3499], ["Zr", 0.0317, 0.116, 0.3741], ["Si", 0.7954, 0.7553, 0.9377], ["Si", 0.2541, 0.6719, 0.176], ["Si", 0.6277, 0.7694, 0.3626], ["Si", 0.1857, 0.1799, 0.6132], ["O", 0.6556, 0.1267, 0.7855], ["O", 0.2747, 0.7169, 0.4442], ["O", 0.5239, 0.5881, 0.8325], ["O", 0.3223, 0.7917, 0.1857], ["O", 0.6007, 0.977, 0.4991], ["Si", 0.5453, 0.6567, 0.9537], ["Si", 0.3036, 0.7088, 0.942], ["O", 0.1989, 0.0289, 0.9243], ["O", 0.5832, 0.8779, 0.7017], ["Zr", 0.6475, 0.4857, 0.3912], ["O", 0.3999, 0.4903, 0.6746], ["O", 0.2692, 0.6223, 0.0472], ["O", 0.4696, 0.1416, 0.4775], ["O", 0.9202, 0.1982, 0.89], ["O", 0.1175, 0.6881, 0.2002], ["Si", 0.9163, 0.9362, 0.1022], ["O", 0.3297, 0.9219, 0.3645], ["Si", 0.5906, 0.0948, 0.4278], ["Si", 0.5393, 0.8727, 0.5714], ["O", 0.7598, 0.4593, 0.0696], ["O", 0.8773, 0.0149, 0.7186], ["O", 0.1223, 0.3007, 0.9554], ["O", 0.6554, 0.6383, 0.3258], ["Si", 0.8336, 0.1891, 0.1419], ["Si", 0.9662, 0.3125, 0.5902], ["O", 0.4371, 0.7478, 0.9645], ["O", 0.4184, 0.9989, 0.1691], ["O", 0.4779, 0.27, 0.0684], ["O", 0.0452, 0.9314, 0.0523], ["Si", 0.3968, 0.536, 0.8056], ["O", 0.9767, 0.7755, 0.418], ["O", 0.0217, 0.5313, 0.3301], ["O", 0.2173, 0.0889, 0.7109], ["O", 0.5462, 0.5576, 0.0506], ["O", 0.8277, 0.8146, 0.8155], ["Si", 0.4773, 0.4813, 0.5623], ["O", 0.1637, 0.8815, 0.5237], ["Si", 0.8041, 0.2455, 0.4017], ["Si", 0.8846, 0.8046, 0.3164], ["O", 0.3247, 0.2564, 0.3541], ["O", 0.43, 0.5612, 0.4565], ["O", 0.9303, 0.4189, 0.9249], ["Si", 0.2923, 0.8505, 0.4782], ["O", 0.248, 0.3244, 0.1572], ["O", 0.1497, 0.1359, 0.2526], ["O", 0.2978, 0.2568, 0.5838], ["O", 0.8542, 0.3062, 0.6682], ["O", 0.9768, 0.5307, 0.1091], ["O", 0.037, 0.8973, 0.8323], ["O", 0.937, 0.2705, 0.0969], ["Si", 0.0247, 0.8675, 0.5121], ["Zr", 0.6001, 0.4008, 0.1022], ["Si", 0.0879, 0.447, 0.4148], ["O", 0.5936, 0.0164, 0.9992], ["O", 0.3338, 0.1974, 0.8808], ["O", 0.783, 0.379, 0.3851], ["O", 0.1486, 0.1244, 0.4927], ["O", 0.9718, 0.985, 0.4607], ["O", 0.3058, 0.5797, 0.267], ["O", 0.4743, 0.3563, 0.5], ["O", 0.2105, 0.8094, 0.943], ["O", 0.7531, 0.833, 0.3511], ["O", 0.8551, 0.0604, 0.0936], ["Si", 0.213, 0.2596, 0.2712], ["Si", 0.387, 0.2512, 0.477], ["Si", 0.9266, 0.8891, 0.75], ["Zr", 0.5653, 0.9909, 0.8327], ["O", 0.3611, 0.4388, 0.8963], ["O", 0.7026, 0.2292, 0.1201], ["O", 0.3971, 0.8705, 0.5685], ["O", 0.0749, 0.2554, 0.655], ["O", 0.4002, 0.9996, 0.8123], ["O", 0.5851, 0.764, 0.496], ["Si", 0.8755, 0.5101, 0.0147], ["Si", 0.9855, 0.2963, 0.9653], ["O", 0.9246, 0.2276, 0.479], ["O", 0.8552, 0.6316, 0.9489], ["Si", 0.4023, 0.8879, 0.2486], ["O", 0.6572, 0.7403, 0.9452], ["Zr", 0.292, 0.3169, 0.9897], ["Zr", 0.5421, 0.1131, 0.126], ["O", 0.2108, 0.4984, 0.4545], ["O", 0.5268, 0.8288, 0.2848], ["O", 0.3025, 0.6393, 0.8209], ["O", 0.8364, 0.8423, 0.0391]]}, "structure_after_r2scan": {"lattice_angstrom": [[11.228, -0.01, 0.054], [-0.01, 11.933, 0.181], [0.054, 0.181, 11.838]], "sites_fractional": [["O", 0.0046, 0.4268, 0.5301], ["Si", 0.3115, 0.5921, 0.4075], ["Si", 0.1202, 0.9061, 0.9253], ["O", 0.5942, 0.088, 0.2847], ["Si", 0.2977, 0.0767, 0.8415], ["Si", 0.998, 0.6083, 0.2235], ["O", 0.9324, 0.8987, 0.2287], ["O", 0.9447, 0.8448, 0.6223], ["O", 0.8813, 0.685, 0.2397], ["O", 0.6995, 0.1771, 0.4537], ["O", 0.5707, 0.4126, 0.2655], ["O", 0.6258, 0.5107, 0.5607], ["O", 0.867, 0.183, 0.2855], ["Zr", 0.8121, 0.1696, 0.7642], ["O", 0.1113, 0.3323, 0.3548], ["Zr", 0.0466, 0.1246, 0.3815], ["Si", 0.7971, 0.7543, 0.9414], ["Si", 0.2533, 0.675, 0.1776], ["Si", 0.6193, 0.7684, 0.3643], ["Si", 0.1902, 0.1866, 0.6198], ["O", 0.6465, 0.1255, 0.7858], ["O", 0.2916, 0.7145, 0.4538], ["O", 0.5243, 0.5808, 0.8322], ["O", 0.3161, 0.7961, 0.1767], ["O", 0.5984, 0.9808, 0.4918], ["Si", 0.5424, 0.6451, 0.9511], ["Si", 0.295, 0.6959, 0.9413], ["O", 0.2009, 0.0156, 0.9227], ["O", 0.5885, 0.8836, 0.6949], ["Zr", 0.6476, 0.4872, 0.3914], ["O", 0.4014, 0.4932, 0.6734], ["O", 0.2627, 0.6201, 0.0544], ["O", 0.4638, 0.1473, 0.4665], ["O", 0.9079, 0.2141, 0.8907], ["O", 0.1135, 0.6885, 0.2086], ["Si", 0.9083, 0.9315, 0.0979], ["O", 0.3149, 0.9156, 0.3589], ["Si", 0.5876, 0.0955, 0.419], ["Si", 0.5396, 0.8785, 0.5683], ["O", 0.7627, 0.4611, 0.0672], ["O", 0.8723, 0.0209, 0.73], ["O", 0.1285, 0.2884, 0.9505], ["O", 0.6468, 0.6403, 0.3316], ["Si", 0.8388, 0.1849, 0.1442], ["Si", 0.9607, 0.3106, 0.5876], ["O", 0.4326, 0.7355, 0.9575], ["O", 0.4134, 0.9983, 0.168], ["O", 0.4769, 0.2694, 0.077], ["O", 0.0329, 0.9211, 0.032], ["Si", 0.3948, 0.5271, 0.8051], ["O", 0.9672, 0.7756, 0.4173], ["O", 0.0119, 0.5314, 0.3361], ["O", 0.2314, 0.1116, 0.725], ["O", 0.5388, 0.5478, 0.0484], ["O", 0.8281, 0.8186, 0.8213], ["Si", 0.4878, 0.4795, 0.5673], ["O", 0.1565, 0.8694, 0.5245], ["Si", 0.8067, 0.2466, 0.3958], ["Si", 0.8794, 0.7993, 0.3107], ["O", 0.3379, 0.2932, 0.3547], ["O", 0.4385, 0.5477, 0.4537], ["O", 0.9455, 0.4267, 0.933], ["Si", 0.29, 0.8473, 0.4775], ["O", 0.2462, 0.3421, 0.156], ["O", 0.172, 0.1537, 0.2656], ["O", 0.2976, 0.2689, 0.578], ["O", 0.8415, 0.3042, 0.6608], ["O", 0.9809, 0.5303, 0.1178], ["O", 0.0467, 0.8955, 0.8105], ["O", 0.9439, 0.2656, 0.0955], ["Si", 0.014, 0.8689, 0.5039], ["Zr", 0.601, 0.3979, 0.1076], ["Si", 0.0857, 0.451, 0.4182], ["O", 0.5966, 0.0167, 0.9972], ["O", 0.3509, 0.1772, 0.9111], ["O", 0.7857, 0.3775, 0.3806], ["O", 0.154, 0.1204, 0.5089], ["O", 0.9766, 0.9855, 0.4405], ["O", 0.314, 0.5918, 0.2714], ["O", 0.4939, 0.3545, 0.5129], ["O", 0.2019, 0.7962, 0.9352], ["O", 0.7457, 0.8336, 0.3448], ["O", 0.8562, 0.0583, 0.0997], ["Si", 0.2225, 0.2813, 0.2747], ["Si", 0.3949, 0.2636, 0.4763], ["Si", 0.9219, 0.8943, 0.7455], ["Zr", 0.5742, 0.9813, 0.8336], ["O", 0.3648, 0.4219, 0.8876], ["O", 0.7045, 0.2275, 0.1214], ["O", 0.3928, 0.8799, 0.5659], ["O", 0.0698, 0.254, 0.6563], ["O", 0.4054, 0.9935, 0.812], ["O", 0.5801, 0.7695, 0.497], ["Si", 0.8845, 0.5141, 0.0182], ["Si", 0.9872, 0.2986, 0.9652], ["O", 0.9268, 0.2281, 0.4785], ["O", 0.8688, 0.638, 0.9565], ["Si", 0.3929, 0.8874, 0.2454], ["O", 0.6564, 0.7279, 0.9426], ["Zr", 0.2997, 0.3088, 0.9953], ["Zr", 0.5412, 0.1093, 0.1214], ["O", 0.2093, 0.5069, 0.4552], ["O", 0.5168, 0.8262, 0.2861], ["O", 0.2926, 0.6214, 0.8284], ["O", 0.8181, 0.8443, 0.04]]}, "run_times": ["r²SCAN and HSE06 on the channel in our DFT code, 2 runs (3 to 12 atoms): 22 to 28 s each on 16 vCPUs (AMD EPYC, Intel Xeon).", "melt, quench and vibrations of the glass with PET-MAD, 6 runs (105 atoms): 2,096 to 2,919 s each on 4 vCPUs (AMD EPYC).", "r²SCAN relaxation of the glass in our DFT code, 6 runs (105 atoms): 147 to 298 s each on 16 vCPUs (AMD EPYC, Intel Xeon).", "levels of the glass in our DFT code, once with HSE06 and twice with dielectric-dependent PBE0, 6 runs (105 atoms): 172 to 448 s each on 16 vCPUs (AMD EPYC, Intel Xeon).", "melt and quench of the film with PET-MAD, 16 runs (132 atoms): 1,744 to 2,681 s each on 4 vCPUs (AMD EPYC).", "relaxation of the sheet on the film with PET-MAD and D3, 16 runs (168 atoms): 298 to 774 s each on 4 vCPUs (AMD EPYC, Intel Xeon).", "r²SCAN+rVV10 relaxation of the stack in our DFT code, 16 runs (168 atoms): 59 to 331 s each on 16 vCPUs (AMD EPYC, Intel Xeon)."]}